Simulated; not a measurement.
{"formula": "MgAg6Zn6", "space_group": "Immm", "property": "electric field gradients and quadrupole couplings", "method": {"name": "r²SCAN", "program": "dft", "known_error": "In our tests on 74 crystals, 83 quadrupole couplings of various elements lay typically 10% from the measured ones, and within 25% four times in five, though small ones can be far off."}, "notes": ["The gradients are for atoms at rest. Vzz is the tensor's principal value of largest size. A coupling is the size of eQVzz/h, for the isotope's tabulated quadrupole moment Q (Stone, IAEA, INDC(NDS)-0833, 2021). A site's number counts its element's sites in the structure's order."], "caution": "Some of these results are doubtful; see the notes after them.", "values": {"sites": {"Mg": {"Vzz_1e21_V_per_m2": 0.74, "asymmetry": 0.33, "isotope": "25Mg", "quadrupole_coupling_size_MHz": 3.57, "highest_NQR_line_MHz": 1.05}, "Ag1": {"Vzz_1e21_V_per_m2": -2.34, "asymmetry": 0.26}, "Ag2": {"Vzz_1e21_V_per_m2": -4.63, "asymmetry": 0.05}, "Ag3": {"Vzz_1e21_V_per_m2": 2.91, "asymmetry": 0.24}, "Zn1": {"Vzz_1e21_V_per_m2": -2.6, "asymmetry": 0.68, "Vzz_axis": "along b", "isotope": "67Zn", "quadrupole_coupling_size_MHz": 7.67, "highest_NQR_line_MHz": 2.14}, "Zn2": {"Vzz_1e21_V_per_m2": 3.05, "asymmetry": 0.69, "Vzz_axis": "at 61° to its shortest bond (to Zn)", "isotope": "67Zn", "quadrupole_coupling_size_MHz": 9.0, "highest_NQR_line_MHz": 2.51}}}, "structure": {"cell": {"a": 5.129, "b": 8.943, "c": 9.162}, "sites": [["Mg", "2a", 0, 0, 0], ["Ag", "4g", 0, 0.342, 0], ["Ag", "4h", 0, 0.3186, 0.5], ["Ag", "4i", 0, 0, 0.3484], ["Zn", "4j", 0.5, 0, 0.2345], ["Zn", "8k", 0.25, 0.25, 0.25]], "relaxed_in": "r²SCAN", "starting_structure": "a calculated one from the Alexandria database"}, "ground_state": {"method": "r²SCAN", "program": "dft", "energy_above_hull_meV_per_atom": 8, "magnetic_order": "none"}, "notes_on_the_results": {"notes": ["At Zn1, a coarser mesh of k-points changes the gradient by 17%.", "At Zn2, a coarser mesh of k-points changes the gradient by 13%.", "At Mg, Ag1, Ag2 and Ag3, a coarser mesh of k-points may change the gradient by up to a quarter, or by 0.04 × 10²¹ V/m² where it is small."]}, "run_times": {"this_property": ["r²SCAN single point with electric field gradients, 2 runs (13 atoms): 14 s (500 k-points) and 24 s (1,029 k-points) on 16 vCPUs (AMD EPYC)."]}}